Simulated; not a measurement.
{"formula": "CdF2", "space_group": "Fm-3m", "property": "the optical frequencies, with the atoms that move in each", "method": {"name": "lattice dynamics at Γ, starting from the crystal as relaxed in HSE06", "program": "our DFT code", "run_in": "HSE06", "as_run": ["Our DFT code calculated the vibrations at Γ by perturbation theory in HSE06, for the relaxed crystal."], "in_general": "The harmonic frequencies at the zone centre of the primitive cell are calculated in the ground state's own method and magnetic order, for a metal or an insulator. They leave out the longitudinal shift, anharmonicity and the rest of the zone, so they can't show that a crystal is stable. Against 15 or more crystals' measurements, r²SCAN's and HSE06's highest frequency was typically 2 or 3% off, more if soft. Our DFT code gives the force constants, or VASP the forces on displaced atoms, from which our own scripts take them. The scripts impose the crystal's symmetry and the acoustic sum rule, and find the modes."}, "notes": ["Our DFT code calculated the vibrations at Γ by perturbation theory in HSE06, for the relaxed crystal."], "values": {"lowest_optical_vibration_at_Γ_in_cm⁻¹": 203, "highest_vibration_at_Γ_without_the_longitudinal_shift_in_cm⁻¹": 300}, "structure": {"cell": {"a": 5.418}, "sites": [["Cd", "4a", 0, 0, 0], ["F", "8c", 0.25, 0.25, 0.25]], "relaxed_in": "HSE06", "starting_structure": "a measured one from the Crystallography Open Database"}, "notes_on_the_results": {"notes": ["Optical vibrations at Γ in cm⁻¹, each with the element that has the largest share of its kinetic energy: 203 (×3, 75% F), 300 (×3, 100% F). In a polar crystal these are the transverse frequencies.", "Each element's frequency in cm⁻¹, if one of its atoms moved in every primitive cell, all in step, with the other atoms held, as a root mean square over sites and directions: Cd 102 and F 246. That leaves out the forces between an atom and its own copies, the nearest 3.8 Å away, so an atom that moved alone could be far faster. The root mean square of all the frequencies at Γ, with the three acoustic ones as zero, is 209 cm⁻¹."]}, "run_times": {"this_calculation": ["Our DFT code, HSE06 DFPT Γ-point phonons with their ground state (3 atoms, 6×6×6 k-mesh): 51 s on 16 vCPUs (Intel Xeon)."]}}